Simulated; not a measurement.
{"formula": "Ca4Nb2O9", "space_group": "P2_1/c", "property": "point defect", "of": {"defect": "interstitial Ca"}, "method": {"name": "r²SCAN supercell at one k-point, searched from several starting structures in PBEsol, relaxed in VASP, given its energies by single points in our DFT code, corrected for its size, and set against HSE06's band edges", "program": "VASP 6.6.1 for the supercells' structures, with our DFT code for their energies, our DFT code for the band edges and the permittivity, and pydefect 0.10.1 for the correction", "known_error": "This sort of defect wasn't checked systematically, but donors' levels deeper than 0.1 eV were 0.4 eV from measured ones on average, and anion vacancies' 0.6 eV; formation energies were 0.5 eV off for Schottky and Frenkel pairs, nearly all in halides, and a like calculation of neutral oxygen vacancies was 0.8 eV off. All those tests but the oxygen vacancies' had VASP's energies for the supercells, and not our DFT code's. The cells weren't relaxed again in our DFT code, which would usually change the energies only slightly. A capture's relaxation and emission peak are more sensitive to that."}, "notes": ["Charges from +2 to −2 were calculated, in a supercell of 120 atoms whose images lie 11.0 Å apart. There, at one mean-value k-point, away from Γ, VASP relaxed twelve defect structures with PBEsol, and then, with r²SCAN, the best at each charge that the defect held. A relaxation stops, often at its first step in the second functional, once it is predicted to gain under 4 meV more in the first or 8 meV in the second, and that gain is counted. One that runs out of steps may have up to 50 meV left. The size correction (after Kumagai and Oba) uses a static permittivity of 21 to 51 by axis.", "Only its likeliest places were calculated, so a lower one may have been missed. Only the nearest neighbours are listed, so longer bonds may be left out. In such a compound of Nb, HSE06's gap may be too wide as well as too narrow, and the levels' depths err with it. The edges' error also passes into the formation energies of charged states, and of those with a shallow or localised carrier.", "The remaining notes are on the crystal's structure and ground state.", "In a wide-gap oxide of Ti, V, Nb, Ta, Mo or W, the gap in r²SCAN is typically 0 to 15% below the measured edge of absorption, by our tests."], "caution": "Some of these results are doubtful; see the notes after them.", "structure": {"cell": {"a": 9.82, "b": 5.522, "c": 17.049, "beta": 123.98}, "sites": [["Ca", "2a", 0, 0, 0], ["Ca", "2d", 0.5, 0, 0.5], ["Ca", "4e", 0.0449, 0.0204, 0.3917], ["Ca", "4e", 0.2865, 0.5022, 0.7705], ["Ca", "4e", 0.3776, 0.0165, 0.0738], ["Nb", "4e", 0.1768, 0.5103, 0.3371], ["Nb", "4e", 0.3301, 0.5082, 0.1621], ["O", "4e", 0.0474, 0.7005, 0.7502], ["O", "4e", 0.1244, 0.616, 0.4246], ["O", "4e", 0.1714, 0.1699, 0.5515], ["O", "4e", 0.1995, 0.7019, 0.6291], ["O", "4e", 0.2232, 0.0926, 0.7342], ["O", "4e", 0.2636, 0.2096, 0.4026], ["O", "4e", 0.3798, 0.6778, 0.3989], ["O", "4e", 0.4435, 0.6183, 0.1066], ["O", "4e", 0.479, 0.2133, 0.2175]], "relaxed_in": "r²SCAN", "starting_structure": "a calculated one from the Materials Project"}, "values": {"host_band_gap_eV": 4.95, "stable_charges": [2, 1, 0], "further_charges_may_be_stable": true, "transition_levels": [{"charges": "+2/+1", "above_valence_band_eV": 4.25, "below_conduction_band_eV": 0.7, "kind": "electron localised at the defect"}, {"charges": "+1/0", "above_valence_band_eV": null, "below_conduction_band_eV": null}], "formation_energy_with_fermi_level_at_valence_band_top_eV": {"+2": -3.87, "+1": 0.39, "0": null}, "formation_energy_with_fermi_level_in_mid_gap_eV": 1.08, "growth_for_these_energies": {"favours_the_defect": "most", "chemical_potentials_from_elements_at_0_K_eV": {"Ca": -2.02}, "in_equilibrium_with": ["solid CaO from the Materials Project", "solid CaNb₂O₄ from the Materials Project"]}, "opposite_growth": {"chemical_potentials_from_elements_at_0_K_eV": {"Ca": -5.62}, "in_equilibrium_with": ["O₂ gas at 1000 K and 1 bar", "solid Ca₂Nb₂O₇ from the Materials Project"], "adds_to_formation_energy_eV": 3.61}, "unpaired_electrons": {"+2": 0, "+1": 1}, "capture_of_a_carrier": {"charge_before": 1, "captures": "hole", "zero_phonon_line_eV": 4.25, "relaxation_energy_eV": 0.93, "mean_phonon_energy_meV": 77, "huang_rhys_factor": 12.1, "classical_barrier_to_nonradiative_capture_eV": 2.94, "emission_peak_if_radiative_eV": 3.32, "emission_width_at_300_K_eV": 0.66}}, "ground_state": {"method": "r²SCAN", "program": "our DFT code", "energy_above_hull_meV_per_atom": 0, "magnetic_order": "none"}, "notes_on_the_results": {"notes": ["Aligned by the mean electrostatic potential, HSE06's valence-band top lies 0.73 eV below r²SCAN's, and its conduction-band bottom 0.36 eV above r²SCAN's, whose gap is 3.86 eV with the supercell's settings. Unless it is said below, a deep level stays put while those edges move, so its depth changes by that edge's shift.", "The formation energies and levels are from single points in our DFT code with r²SCAN, at the same k-point, on the structures that VASP relaxed: the perfect cell's and the defect's at charges of +2, +1, 0 and −2, and also as the trapped electron distorts it. The elements' energies are our DFT code's too, as the chemical potentials are. The structures, the spins, the orbitals that decide which states count, the band masses and the relaxation that follows a capture are VASP's. So are r²SCAN's own gap and band edges above, and the energy by which the perfect crystal traps a carrier, which therefore compares only roughly with the energies here.", "At the level (+2/+1) the electron is localised on a single Nb (one with 6 O neighbours). Its energy is taken from the orbital that it fills, in the distorted cell with that orbital empty, since r²SCAN would spread it out, and moves with the conduction-band bottom from r²SCAN to HSE06. The level (+1/0) isn't given: a further electron may well be held like the one before it, but this method can't show how deeply. It isn't known whether the defect can turn negative.", "At a charge of +2, it has 5 O at 2.14 to 2.39 Å and 1 Ca at 2.54 Å, and one Ca atom has moved 1.0 Å away from it. At a charge of +1 the defect has the localised electron. 73% of its orbital is on one Nb. The Nb's 6 bonds to O, of 1.98 to 2.07 Å, lengthen by between 0.00 and 0.12 Å.", "From its element at 0 K, whatever else that would form, it costs 2.01 eV less.", "At a charge of +1 the defect can capture a hole from the valence-band top, which frees 4.25 eV. The atoms then move, by 1.6 amu^½ Å in mass-weighted distance, and give 0.93 eV to phonons, so the emission peaks at 3.32 eV. Of that relaxation, 0.30 eV is the correction for the cell's size, mostly for the ions' polarisation beyond it. The motion and its forces are only those within the cell. By the forces that set off that motion, the phonons' mean energy is 77 meV, and so the Huang–Rhys factor is 12. That makes the band 0.63 eV wide at half its height in the cold, and 0.66 eV at 300 K. The two states' parabolas cross 2.9 eV up, which is the classical barrier to capture without light. Any error in HSE06's gap passes into these energies. Stiff modes rule the phonons' mean energy, so the Huang–Rhys factor is a lower bound. The hole is taken from its band's edge, though by this method it first traps itself in this crystal, by 1.05 eV, which would lower the zero-phonon line by as much. In our tests in GaN, this method's emission peaks were 0.15 to 0.9 eV too low.", "These further numbers aren't settled. A state at a charge of 0 isn't counted, since this method can't put a further, loosely held electron on the same footing as the trapped first one. If it is counted, then by r²SCAN's own states, at +2, +1, 0 and −2, without the trapped one, (+1/0) lies 0.57 eV inside the conduction band. A carrier in a wide orbital is counted from its band edge there, and moves with it from r²SCAN to HSE06. The energy of so spread an electron depends on the cell. At its one k-point, the perfect crystal's lowest empty level lies 0.01 eV above the conduction-band bottom.", "By this method an electron also traps itself in the perfect crystal, by 0.40 eV, so no more than the rest of its depth binds it to the defect.", "These numbers aren't settled, and are only for information. With the Fermi level at the valence-band top, the formation energy came out at 5.32 eV or less at a charge of 0. A bound isn't a run's energy, but that of the next charge with a weakly bound carrier added.", "O₂ is taken as no richer than at 1000 K and 1 bar, and all else is at 0 K. With the Fermi level less than 1.93 eV above the valence-band top its energy is below zero, so it would form until it had pushed the Fermi level back."]}, "run_times": {"this_property": ["Our DFT code, r²SCAN single point (60 atoms, 16 k-points): 16 s on 16 vCPUs (AMD EPYC).", "Our DFT code, r²SCAN single point, 6 runs (1 k-point): from 43 s (121 atoms, charged cell) to 5.2 min (121 atoms, spin-polarised, charged cell) on 4 vCPUs (Intel Xeon), summing to 12 min.", "Our DFT code, HSE06 single point with band energies (60 atoms, 8 k-points, bands at 4 k-points): 5.8 min on 32 vCPUs (AMD EPYC).", "Our DFT code, r²SCAN single point with band energies (60 atoms, 30 k-points, bands at 4 k-points): 19 s on 16 vCPUs (AMD EPYC).", "Our DFT code, r²SCAN single point with band energies (60 atoms, 30 k-points, bands at 12 k-points): 1.7 min on 4 vCPUs (Intel Xeon).", "Our DFT code, r²SCAN DFPT Γ-point phonons, permittivity and Born charges with their ground state (60 atoms, 16 k-points, further k-points of its own for the field's response): 6.7 min on 16 vCPUs (AMD EPYC).", "pydefect, finite-size charge corrections, 20 runs: 2 to 6 s each on 4 vCPUs, summing to 68 s.", "Its runs, timed or not, include those on the perfect crystal, and any on an element, but not those behind its hull of competing phases."]}}